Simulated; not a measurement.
{"material": "amorphous Hf₇₁Al₂₉ oxide", "nominal_atomic_percent": {"Al": 10.16, "Hf": 24.87, "O": 64.97}, "how_its_cells_were_made": "The learned potential PET-MAD-S 1.6 cooled 6 melts of about 99 atoms (starting temperature 4200 to 4500 K) at 92 to 98 K/ps, with its pressure corrected to DFT's, to 45% of their starting temperature, and then to 300 K in a few ps. VASP, in r²SCAN+rVV10 without spin, then relaxed each glass's atoms and volume at 0 K. Springs kept the hot anions from pairing. So fast a quench leaves more disorder than a real glass has, and the composition may really crystallise or unmix.", "cell": "Number 1 of 6. One cell's values scatter about the glass's.", "atoms_in_the_cell": {"Al": 10, "Hf": 25, "O": 65}, "structure": {"method": "A learned potential's quench, last relaxed in r²SCAN+rVV10 by our DFT code.", "cubic_cell_side_angstrom": 10.6, "positions_angstrom": {"Al": [[3.5, 2.58, 7.48], [7.43, 0.87, 6.03], [5.88, 0.99, 8.35], [8.29, 0.07, 3.06], [5.27, 9.25, 6.0], [5.97, 0.03, 0.44], [9.25, 7.05, 8.04], [9.86, 9.65, 6.93], [3.16, 10.29, 2.79], [2.13, 9.71, 5.51]], "Hf": [[5.83, 3.83, 10.13], [3.76, 1.89, 0.89], [2.62, 10.33, 9.26], [5.48, 4.76, 5.54], [9.76, 2.5, 4.06], [8.36, 3.62, 7.62], [0.6, 8.2, 10.12], [0.81, 4.88, 8.52], [6.52, 2.33, 2.58], [2.9, 2.4, 4.21], [1.86, 7.75, 2.87], [9.03, 10.48, 9.72], [4.22, 4.85, 2.29], [9.38, 3.48, 0.49], [7.79, 8.06, 5.04], [7.88, 5.08, 3.32], [2.9, 7.23, 7.37], [0.67, 0.83, 1.4], [3.78, 6.92, 10.41], [10.55, 6.18, 5.31], [8.99, 7.52, 1.88], [0.54, 1.84, 7.06], [6.05, 6.67, 8.06], [0.94, 4.92, 1.98], [5.67, 8.17, 2.42]], "O": [[0.67, 10.45, 6.17], [0.53, 4.39, 10.57], [4.56, 0.24, 9.65], [1.41, 8.25, 4.77], [7.23, 1.93, 7.44], [4.55, 5.61, 4.04], [9.58, 1.47, 0.28], [10.48, 6.58, 9.21], [8.22, 8.98, 3.15], [6.68, 3.67, 4.27], [5.29, 5.65, 9.67], [2.17, 1.38, 10.45], [5.75, 0.22, 6.66], [3.04, 0.28, 4.5], [10.17, 3.16, 8.49], [3.56, 8.91, 6.27], [9.54, 7.76, 6.34], [1.11, 6.01, 3.69], [6.67, 4.73, 7.31], [9.3, 5.34, 1.67], [9.58, 8.82, 8.53], [9.59, 5.31, 7.15], [1.04, 2.39, 5.02], [1.48, 9.71, 2.28], [9.8, 0.6, 8.01], [1.71, 8.72, 8.27], [0.25, 2.94, 2.09], [9.26, 8.91, 0.47], [7.78, 6.77, 8.85], [3.69, 8.56, 2.99], [4.55, 2.67, 2.91], [7.06, 0.24, 9.52], [5.99, 8.98, 4.38], [6.07, 8.89, 0.71], [4.44, 6.05, 6.76], [7.59, 1.24, 4.25], [9.3, 2.37, 6.06], [0.41, 7.28, 1.43], [9.26, 6.95, 3.89], [2.58, 6.04, 1.5], [4.91, 2.6, 8.57], [6.27, 4.27, 1.65], [8.41, 3.09, 2.42], [2.39, 1.41, 2.39], [2.6, 0.99, 7.61], [2.48, 6.05, 9.13], [4.86, 6.63, 1.49], [9.62, 4.49, 4.38], [2.45, 3.96, 3.02], [7.09, 6.11, 5.0], [8.4, 9.99, 5.94], [4.43, 7.87, 8.71], [2.61, 8.57, 0.07], [7.22, 0.52, 1.78], [7.85, 3.69, 9.71], [5.81, 1.99, 0.53], [3.9, 3.82, 0.43], [4.06, 3.07, 5.82], [7.18, 6.77, 2.37], [1.42, 6.03, 6.73], [9.93, 0.68, 3.02], [4.54, 0.15, 1.76], [0.62, 10.23, 10.2], [6.46, 8.14, 6.71], [1.95, 3.4, 7.64]]}}, "density": {"method": "The volume that VASP's r²SCAN+rVV10 gave after the learned potential's quench.", "known_error": "It was 4% from the measured density (root mean square) in 45 oxide glasses and dense films.", "g_per_cm3": 8.05}, "thermal_conductivity": {"method": "Calculated by the harmonic theory of Allen and Feldman, in r²SCAN+rVV10 without spin, by our plane-wave PAW DFT code. That relaxed the cell's atoms again at its volume, to 0.003 eV/Å, and found its force constants by perturbation theory, at 500 eV and Γ. They were interpolated to 4×4×4 wavevectors, with the long-ranged forces of the Born charges. A mode's diffusivity sums its couplings to the others by the heat flux, and we gave that sum's delta function a Gaussian's standard deviation of 1.2 meV, which is four spacings of the lower half of the modes. The modes have Bose–Einstein statistics, and the structure is frozen at every temperature. Anharmonicity, the long free paths of sound waves, any electrons' heat and a film's interfaces are left out.", "known_error": "It usually reads low, and it failed its check on films. For about 55 bulk oxide glasses at room temperature, it gave a median 0.8 of the measured value, and 0.65 to 1.1 for eight in ten. About a quarter of those were measured as diffusivities, which we multiplied by our own heat capacities. For 19 oxide and nitride films the median was 0.8 too, but that range was 0.5 to 1.6, and it predicted the changes between one laboratory's films no better than assuming none. In–Zn and In–Ga–Zn oxides read 0.45 to 0.75, and no oxide of Hf or Zr could be checked. Other temperatures are nearly unchecked, and the cold values can be much lower still, as Si₃N₄'s was at 100 K.", "cautions": ["Some of these results are doubtful; see the notes after them."], "at_300_k_w_per_m_k": 0.858, "along_x_y_and_z_at_300_k_w_per_m_k": [0.925, 0.816, 0.834], "by_temperature_w_per_m_k": {"100 K": 0.39, "150 K": 0.555, "200 K": 0.687, "250 K": 0.786, "300 K": 0.858, "400 K": 0.951, "500 K": 1.0, "600 K": 1.03}, "notes_on_the_results": {"cautions": ["In this cell, some interpolated modes away from Γ are imaginary, and are left out.", "In this cell, halving or doubling the Gaussian changes the value at 100 K by 12%."]}}, "dielectric_response": {"method": "Perturbation theory in r²SCAN+rVV10 by our DFT code, on a shifted 2×2×2 mesh, with the ions' part from the harmonic modes at Γ. One soft mode can dominate that part in a cell.", "known_error": "These weren't themselves checked against measurements. In 356 oxide cells both constants were a median 2% above those of a method in VASP, whose static constant erred by about 25% against measured oxides. That one was 1.6 to 1.8 times too high for five of nine films with much La or Zr, and only 0.4 to 0.6 of the four highest measured constants, those of Nb₂O₅, SrTa₂O₆, LaLuO₃ and a bismuth borate.", "electronic_dielectric_constant": 3.99, "static_dielectric_constant": 20.6, "mean_born_charges_e": {"Al": 3.0, "Hf": 4.91, "O": -2.35}}, "run_times": ["r²SCAN+rVV10 relaxation, perturbation theory with a field and Allen–Feldman sums in our DFT code (100 atoms): 602 s on 16 vCPUs (AMD EPYC)."]}